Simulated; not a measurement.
{"property": "how strain changes a point defect's energies", "host": "fcc Pt", "formula": "Pt", "defect": "Y on a site of Pt", "symbol": "Y_Pt", "method": "Plane-wave PAW DFT, in a supercell of 108 sites with 6×6×6 k-points, Methfessel–Paxton smearing of 0.2 eV and the defect's own symmetry, at 0 K and without vibrations, dispersion or spin–orbit coupling. It started on that site and was rattled and relaxed, and no other site was searched. PBEsol relaxed the atoms to 0.005 eV/Å without strain, and to 0.01 at each strain of the series. r²SCAN and RPBE each moved the atoms again, without strain. Each method has its own lattice and elastic constants, and its cutoff's middle is 390 eV in PBEsol, 570 eV in r²SCAN and 390 eV in RPBE. Each relaxed cell was searched for lower electronic states of that symmetry. A strained one starts from the unstrained structure and magnetic order, so another form may come lower under strain. Dipoles come from the stress less the perfect supercell's, averaged over the defect's own symmetry.", "known_error": "On about 4×4×4 k-points the main method (PBEsol, or RPBE in Fe, Co and Ni) missed 63 measured volumes of solutes and vacancies in elemental metals by just over 25% of their mean size on average, with every clear sign right, which narrowly fails a mark that was set beforehand. It was worst in iron and for both vacancies that were checked, whose contractions came out about twice the measured ones. No compound was checked. The series' departures from straight lines depend on the k-mesh, and are unsure.", "definitions": "Strain and stress are positive in tension. The conventional cell's a lies along x and its b in the plane of x and y, and tensors are listed as xx, yy, zz, yz, xz and xy. The elastic dipole is minus the formation energy's slope in the strain, with the atoms' chemical potentials fixed. The relaxation volume is that energy's slope in the pressure, where 1 Å³ is 6.24 meV/GPa. It's the crystal's change of volume at a fixed number of sites. An atom's listed neighbours are only its nearest, and may leave out bonds that are over about a tenth longer. Under biaxial strain the crystal is a film on the named plane with a free face, and under uniaxial stress a bar along the named direction with free sides, both by linear elasticity.", "notes": ["r²SCAN has no value for the defect, since the perfect supercell fell into another electronic state."], "host_crystal": {"space_group": "Fm-3m", "a_b_c_Å": {"PBEsol": [3.918, 3.918, 3.918], "r²SCAN": [3.94, 3.94, 3.94], "RPBE": [3.992, 3.992, 3.992]}, "volume_per_atom_Å3": {"PBEsol": 15.03, "r²SCAN": 15.29, "RPBE": 15.91}, "bulk_modulus_GPa": {"PBEsol": 288, "r²SCAN": 272, "RPBE": 231}, "elastic_constants_in_PBEsol_GPa": {"C11": 359, "C12": 253, "C44": 76}}, "structure_in_PBEsol": {"point_group_within_0.04_Å": "m-3m", "in_words": "One Y has 12 Pt at 2.80 Å, and lies on a site of Pt, which in the perfect crystal has 12 neighbours at a mean 2.77 Å.", "nearest_atoms_Å": ["Y 0.00 0.00 0.00", "Pt 1.98 1.98 0.00", "Pt 1.98 0.00 1.98", "Pt 1.98 0.00 -1.98", "Pt -1.98 1.98 0.00", "Pt -1.98 -1.98 0.00", "Pt 0.00 -1.98 -1.98", "Pt -1.98 0.00 1.98", "Pt 0.00 1.98 1.98", "Pt 0.00 -1.98 1.98", "Pt 1.98 -1.98 0.00", "Pt -1.98 0.00 -1.98", "Pt 0.00 1.98 -1.98"]}, "Bader_charges_and_volumes_in_PBEsol": "Y +1.63 e and 11.4 Å³", "elastic_dipole_eV": {"PBEsol": [12.6, 12.6, 12.6, 0.0, 0.0, 0.0], "RPBE": [11.7, 11.7, 11.7, 0.0, 0.0, 0.0]}, "relaxation_volume_Å3": {"PBEsol": 7.0, "RPBE": 8.1}, "slopes_of_the_formation_energy": {"meV_per_%_of_biaxial_strain": {"(1 1 1)": {"PBEsol": -99, "RPBE": -87}}, "meV_per_%_of_strain_under_uniaxial_stress": {"[1 0 0]": {"PBEsol": -22, "RPBE": -20}}}, "agreement_of_the_methods": "Each of the defect's volumes and slopes has 2 methods. Of the 3 that aren't close to zero, they agree on every sign, and their range is a median 12% of the largest size.", "series_in_PBEsol": {"hydrostatic_pressure": {"volume_change_%": [-1.5, 0.0, 1.5], "pressure_GPa": [4.5, 0.0, -4.13], "defect": {"change_in_formation_energy_meV": [190, 0, -188], "mean_distance_from_Y_to_its_12_nearest_Pt_Å": [2.787, 2.804, 2.82]}}, "biaxial_strain_on_(1 1 1)": {"strain_%": [-2.0, -1.0, 0.0, 1.0, 2.0], "stress_GPa": [-8.05, -3.65, 0.0, 3.17, 6.1], "volume_change_per_unit_strain": 0.78, "defect": {"change_in_formation_energy_meV": [248, 112, 0, -85, -145], "mean_distance_from_Y_to_its_12_nearest_Pt_Å": [2.788, 2.795, 2.804, 2.813, 2.822]}}, "uniaxial_stress_along_[1 0 0]": {"strain_%": [-1.0, 0.0, 1.0], "stress_GPa": [-1.44, 0.0, 1.56], "volume_change_per_unit_strain": 0.17, "defect": {"change_in_formation_energy_meV": [22, 0, -22], "mean_distance_from_Y_to_its_12_nearest_Pt_Å": [2.802, 2.804, 2.806]}}}, "run_times": ["PBEsol relaxation, in the DFT code (108 atoms): 53 s on 32 vCPUs (AMD EPYC).", "PBEsol relaxation and search for lower states of the perfect supercell, in the DFT code (108 atoms): 134 s on 32 vCPUs (AMD EPYC).", "PBEsol relaxation and search for lower states, in the DFT code (108 atoms): 262 s on 32 vCPUs (AMD EPYC).", "PBEsol relaxations and searches for lower states under strain of the perfect supercell, in the DFT code, 3 runs (108 atoms): 250 to 913 s each on 32 vCPUs (AMD EPYC).", "PBEsol relaxations and searches for lower states under strain, in the DFT code, 3 runs (108 atoms): 802 to 1,688 s each on 32 vCPUs (AMD EPYC, Intel Xeon).", "r²SCAN relaxation and search for lower states of the perfect supercell, in the DFT code (108 atoms): 487 s on 32 vCPUs (Intel Xeon).", "r²SCAN relaxation and search for lower states, in the DFT code (108 atoms): 3,025 s on 32 vCPUs (Intel Xeon).", "RPBE relaxation and search for lower states of the perfect supercell, in the DFT code (108 atoms): 155 s on 32 vCPUs (AMD EPYC).", "RPBE relaxation and search for lower states, in the DFT code (108 atoms): 1,014 s on 32 vCPUs (Intel Xeon)."]}